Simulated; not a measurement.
{"formula": "CaAl0.4Ga3.6O7", "space_group": "C2/c", "property": "random alloy", "of": {"alloy": "Ca(Al1-xGax)4O7", "x": 0.9}, "method": {"name": "r²SCAN on a special quasirandom cell of 120 atoms, at 0 K and without the entropy of mixing; the gap is HSE06's without spin–orbit coupling, self-consistent on one k-point, plus what a dense mesh adds in the end members, and with degenerate band edges averaged", "program": "The DFT code, and icet 4.0 for the arrangement", "known_error": "In our tests on crystals other than halides to which it gave 4 to 6 eV, HSE06 missed 14 measured band gaps by 0.4 eV on average, nearly always too narrow, and 28 edges of absorption by as much, either way."}, "notes": ["In our tests two codes' mixing energies differed by up to 1.3 meV per atom, which here would be 0.04 eV in the interaction parameter.", "The cell holds only 4 Al atoms, so it is a rough stand-in for a random alloy, above all for the bowing.", "The distances are means over each shared site's 4 nearest atoms.", "Al is spread evenly over 2 kinds of site, though real atoms may prefer one.", "The formation energy is relative to fcc Ca, fcc Al, α-Ga and O₂ molecules."], "structure": {"cell": {"a": 13.084, "b": 9.094, "c": 5.6, "beta": 104.91}, "sites": [["Ca", "4e", 0, 0.2057, 0.25], [{"Al": 0.1, "Ga": 0.9}, "8f", 0.121, 0.4369, 0.7448], [{"Al": 0.1, "Ga": 0.9}, "8f", 0.1603, 0.0853, 0.8127], ["O", "4e", 0, 0.4644, 0.25], ["O", "8f", 0.1142, 0.0648, 0.0916], ["O", "8f", 0.1141, 0.2504, 0.6369], ["O", "8f", 0.1929, 0.439, 0.0801]], "relaxed_in": "r²SCAN", "starting_structure": "one between the relaxed CaAl4O7 and CaGa4O7, both begun in the structure of CaAl4O7, which is a measured one from the Crystallography Open Database"}, "values": {"band_gap_eV": 4.59, "band_gap_with_spin_orbit_eV": 4.59, "gap_type": "direct", "valence_top_at": "Γ", "conduction_bottom_at": "Γ", "bowing_at_this_x_eV": 0.2, "end_members_gaps_in_this_structure_eV": {"CaAl4O7": 5.83, "CaGa4O7": 4.48}, "mixing_energy_meV_per_atom": 1.2, "interaction_parameter_eV_per_shared_site": 0.039, "formation_energy_eV_per_atom": -2.406, "density_g_per_cm3": 4.27, "volume_Å3_per_atom": 13.41, "volume_above_vegards_law_percent": 0.0, "mean_nearest_neighbour_distances_Å": {"Al–O": 1.77, "Ga–O": 1.84}}, "ground_state": {"method": "r²SCAN", "program": "dft", "energy_above_hull_meV_per_atom": 1}, "notes_on_the_results": {"notes": ["The structure is the supercell's average, in CaAl4O7's symmetry, and the atoms lie up to 0.09 Å from its sites. A learned potential took the relaxation's first steps, and DFT finished it."]}, "run_times": {"this_property": ["r²SCAN single point (24 atoms, 36 k-points, spin-polarised): 15 s on 4 vCPUs (AMD EPYC).", "r²SCAN single point (24 atoms, 135 k-points): 9 s on 16 vCPUs (AMD EPYC).", "r²SCAN relaxation (24 atoms, 36 k-points, 6 steps): 7 s on 16 vCPUs (AMD EPYC).", "r²SCAN single point with band energies (24 atoms, 36 k-points, bands at 78 k-points): 8 s on 16 vCPUs (AMD EPYC).", "r²SCAN single point with band energies (24 atoms, 36 k-points, bands at 5 k-points): 8 s on 4 vCPUs (AMD EPYC).", "The learned potential PET-MAD, first guess at the structure, which DFT may not use (24 atoms): 16 s on 4 vCPUs (AMD EPYC).", "r²SCAN single point, 3 runs (24 atoms): from 14 s (40 k-points) to 23 s (32 k-points, spin-polarised) on 4 vCPUs (AMD EPYC), summing to 56 s.", "r²SCAN single point, 2 runs (24 atoms): 7 s (36 k-points, spin-polarised) and 12 s (135 k-points) on 16 vCPUs (AMD EPYC).", "r²SCAN relaxation, 3 runs: from 9 s (24 atoms, 24 k-points, 6 steps) to 56 s (120 atoms, 2×2×2 k-mesh, 4 steps) on 16 vCPUs (AMD EPYC), summing to 75 s.", "r²SCAN single point with band energies, 2 runs: 14 s (24 atoms, 32 k-points, bands at 78 k-points) and 17 s (120 atoms, 1 k-point, bands at 1 k-point) on 16 vCPUs (AMD EPYC).", "r²SCAN single point with band energies, 3 runs (24 atoms): from 7 s (5 k-points, bands at 2 k-points) to 17 s (32 k-points, bands at 5 k-points) on 4 vCPUs (AMD EPYC), summing to 33 s.", "The learned potential PET-MAD, relaxations of the shaken end members, with the choice of their supercell (120 atoms): 77 s on 4 vCPUs (AMD EPYC).", "HSE06 single point with band energies, 4 runs (24 atoms, bands at 2 k-points): from 22 s (5 k-points) to 31 s (24 k-points) on 16 vCPUs (AMD EPYC), summing to 1.8 min.", "icet and the learned potential PET-MAD, search for a special quasirandom structure, and its relaxation to start DFT from (120 atoms): 58 s on 4 vCPUs (AMD EPYC).", "r²SCAN+SOC single point with band energies, 2 runs (24 atoms, 5 k-points, bands at 2 k-points): 17 to 20 s each on 4 vCPUs (AMD EPYC).", "HSE06 single point with unfolded bands (120 atoms, 1 k-point, bands at 1 k-point): 18 min on 16 vCPUs (AMD EPYC).", "Together these used 6.4 vCPU-hours.", "Its runs, timed or not, include those on its pure end members."]}}